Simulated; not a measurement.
{"formula": "LiCrMo2O8", "space_group": "P-1", "property": "infrared spectrum", "method": {"name": "r²SCAN+U (U = 1 eV on Cr and 2.7 eV on Mo), from the harmonic vibrations at Γ and the Born charges, with those charges from Berry phases, and with the electronic permittivity in HSE06", "program": "dft", "known_error": "In our tests of r²SCAN on 200 measured infrared and Raman lines of 41 crystals, half of the frequencies were within 1.6% and nine in ten within 7%, soft ones worst, but no intensity was compared with a measurement; none of those tests was on a magnet."}, "notes": ["In our tests HSE06's electronic permittivity was 5% below the measured one in MnO, and 7 to 25% below PBEsol+U's in four oxides.", "By symmetry, the optical modes are 36Ag, seen in Raman spectra alone; and 33Au, seen in infrared spectra alone.", "Only a few kinds of bond are examined in naming a mode's motion, so it may also stretch others.", "The lines are at their harmonic, transverse frequencies. Stability away from Γ wasn't calculated. Intensities are areas, averaged over directions and for a mole of the formula as it's written. A relative one has the largest as 100, and is null where symmetry forbids the line. Only the main shares of the kinetic energy are given.", "The remaining notes are on the crystal's structure and ground state.", "In our tests on oxides, the gap in r²SCAN with a U missed measured ones by 0.5 eV on average, and was about as often too wide as too narrow.", "r²SCAN+U can choose the wrong magnetic order, or give one to a crystal that really has none."], "values": {"infrared_active_lines": 33, "strongest_line_cm-1": 650, "its_intensity_km_per_mol": 2801, "total_intensity_km_per_mol": 10990, "highest_polar_longitudinal_frequency_cm-1": 1019, "lines": [{"frequency_cm-1": 76, "symmetry": "Au", "relative_intensity": 0, "raman_active": false, "kinetic_energy": "Mo 54%, O 41%", "motion": "shifts MoO₄ groups"}, {"frequency_cm-1": 77, "symmetry": "Ag", "relative_intensity": null, "raman_active": true, "kinetic_energy": "Mo 55%, O 39%", "motion": "shifts MoO₄ groups"}, {"frequency_cm-1": 84, "symmetry": "Ag", "relative_intensity": null, "raman_active": true, "kinetic_energy": "Mo 51%, O 48%", "motion": "shifts MoO₄ groups"}, {"frequency_cm-1": 105, "symmetry": "Ag", "relative_intensity": null, "raman_active": true, "kinetic_energy": "O 47%, Mo 47%", "motion": "shifts MoO₄ groups"}, {"frequency_cm-1": 115, "symmetry": "Au", "relative_intensity": 0, "raman_active": false, "kinetic_energy": "Mo 47%, O 46%", "motion": "shifts MoO₄ groups"}, {"frequency_cm-1": 127, "symmetry": "Ag", "relative_intensity": null, "raman_active": true, "kinetic_energy": "O 57%, Mo 41%", "motion": "shifts MoO₄ groups"}, {"frequency_cm-1": 127, "symmetry": "Au", "relative_intensity": 1, "raman_active": false, "kinetic_energy": "O 79%", "motion": "turns MoO₄ groups"}, {"frequency_cm-1": 135, "symmetry": "Au", "relative_intensity": 0, "raman_active": false, "kinetic_energy": "Mo 50%, O 45%", "motion": "shifts MoO₄ groups"}, {"frequency_cm-1": 136, "symmetry": "Ag", "relative_intensity": null, "raman_active": true, "kinetic_energy": "O 62%, Mo 22%"}, {"frequency_cm-1": 142, "symmetry": "Ag", "relative_intensity": null, "raman_active": true, "kinetic_energy": "O 56%, Mo 38%", "motion": "shifts MoO₄ groups"}, {"frequency_cm-1": 165, "symmetry": "Au", "relative_intensity": 0, "raman_active": false, "kinetic_energy": "O 95%", "motion": "turns MoO₄ groups"}, {"frequency_cm-1": 166, "symmetry": "Ag", "relative_intensity": null, "raman_active": true, "kinetic_energy": "Mo 49%, O 47%", "motion": "shifts MoO₄ groups"}, {"frequency_cm-1": 173, "symmetry": "Ag", "relative_intensity": null, "raman_active": true, "kinetic_energy": "O 76%", "motion": "turns MoO₄ groups"}, {"frequency_cm-1": 175, "symmetry": "Ag", "relative_intensity": null, "raman_active": true, "kinetic_energy": "Mo 49%, O 40%", "motion": "shifts MoO₄ groups"}, {"frequency_cm-1": 195, "symmetry": "Ag", "relative_intensity": null, "raman_active": true, "kinetic_energy": "O 84%", "motion": "turns MoO₄ groups"}, {"frequency_cm-1": 198, "symmetry": "Au", "relative_intensity": 2, "raman_active": false, "kinetic_energy": "O 76%, Mo 16%", "motion": "turns MoO₄ groups"}, {"frequency_cm-1": 205, "symmetry": "Au", "relative_intensity": 0, "raman_active": false, "kinetic_energy": "O 59%, Mo 18%"}, {"frequency_cm-1": 209, "symmetry": "Ag", "relative_intensity": null, "raman_active": true, "kinetic_energy": "O 78%", "motion": "turns MoO₄ groups"}, {"frequency_cm-1": 222, "symmetry": "Au", "relative_intensity": 0, "raman_active": false, "kinetic_energy": "O 79%", "motion": "turns MoO₄ groups"}, {"frequency_cm-1": 233, "symmetry": "Au", "relative_intensity": 6, "raman_active": false, "kinetic_energy": "O 40%, Li 34%, Cr 17%"}, {"frequency_cm-1": 241, "symmetry": "Au", "relative_intensity": 9, "raman_active": false, "kinetic_energy": "Li 45%, O 41%"}, {"frequency_cm-1": 242, "symmetry": "Ag", "relative_intensity": null, "raman_active": true, "kinetic_energy": "Li 83%"}, {"frequency_cm-1": 249, "symmetry": "Au", "relative_intensity": 7, "raman_active": false, "kinetic_energy": "Li 49%, O 42%"}, {"frequency_cm-1": 250, "symmetry": "Ag", "relative_intensity": null, "raman_active": true, "kinetic_energy": "Li 39%, O 34%, Cr 20%"}, {"frequency_cm-1": 254, "symmetry": "Ag", "relative_intensity": null, "raman_active": true, "kinetic_energy": "O 52%, Li 19%, Mo 16%"}, {"frequency_cm-1": 259, "symmetry": "Au", "relative_intensity": 4, "raman_active": false, "kinetic_energy": "O 47%, Li 34%"}, {"frequency_cm-1": 278, "symmetry": "Au", "relative_intensity": 3, "raman_active": false, "kinetic_energy": "O 92%", "motion": "bends MoO₄ groups"}, {"frequency_cm-1": 278, "symmetry": "Ag", "relative_intensity": null, "raman_active": true, "kinetic_energy": "O 42%, Cr 32%, Li 17%"}, {"frequency_cm-1": 282, "symmetry": "Ag", "relative_intensity": null, "raman_active": true, "kinetic_energy": "O 77%", "motion": "bends MoO₄ groups"}, {"frequency_cm-1": 288, "symmetry": "Au", "relative_intensity": 4, "raman_active": false, "kinetic_energy": "O 82%"}, {"frequency_cm-1": 310, "symmetry": "Ag", "relative_intensity": null, "raman_active": true, "kinetic_energy": "O 67%, Mo 15%", "motion": "bends MoO₄ groups"}, {"frequency_cm-1": 321, "symmetry": "Au", "relative_intensity": 0, "raman_active": false, "kinetic_energy": "O 74%", "motion": "bends MoO₄ groups"}, {"frequency_cm-1": 322, "symmetry": "Au", "relative_intensity": 4, "raman_active": false, "kinetic_energy": "O 62%, Cr 20%"}, {"frequency_cm-1": 330, "symmetry": "Ag", "relative_intensity": null, "raman_active": true, "kinetic_energy": "O 71%, Li 21%", "motion": "bends MoO₄ groups"}, {"frequency_cm-1": 341, "symmetry": "Au", "relative_intensity": 0, "raman_active": false, "kinetic_energy": "O 70%", "motion": "bends MoO₄ groups"}, {"frequency_cm-1": 345, "symmetry": "Ag", "relative_intensity": null, "raman_active": true, "kinetic_energy": "O 71%, Cr 24%", "motion": "bends MoO₄ groups"}, {"frequency_cm-1": 352, "symmetry": "Au", "relative_intensity": 5, "raman_active": false, "kinetic_energy": "O 73%", "motion": "bends MoO₄ groups"}, {"frequency_cm-1": 361, "symmetry": "Ag", "relative_intensity": null, "raman_active": true, "kinetic_energy": "O 68%", "motion": "bends MoO₄ groups"}, {"frequency_cm-1": 362, "symmetry": "Au", "relative_intensity": 10, "raman_active": false, "kinetic_energy": "O 48%, Li 41%"}, {"frequency_cm-1": 366, "symmetry": "Au", "relative_intensity": 2, "raman_active": false, "kinetic_energy": "O 83%", "motion": "bends MoO₄ groups"}, {"frequency_cm-1": 367, "symmetry": "Ag", "relative_intensity": null, "raman_active": true, "kinetic_energy": "O 96%", "motion": "bends MoO₄ groups"}, {"frequency_cm-1": 381, "symmetry": "Ag", "relative_intensity": null, "raman_active": true, "kinetic_energy": "O 75%", "motion": "bends MoO₄ groups"}, {"frequency_cm-1": 386, "symmetry": "Ag", "relative_intensity": null, "raman_active": true, "kinetic_energy": "O 55%, Li 23%"}, {"frequency_cm-1": 392, "symmetry": "Au", "relative_intensity": 2, "raman_active": false, "kinetic_energy": "O 68%", "motion": "bends MoO₄ groups"}, {"frequency_cm-1": 395, "symmetry": "Au", "relative_intensity": 16, "raman_active": false, "kinetic_energy": "O 51%, Cr 43%"}, {"frequency_cm-1": 403, "symmetry": "Ag", "relative_intensity": null, "raman_active": true, "kinetic_energy": "O 74%", "motion": "bends MoO₄ groups"}, {"frequency_cm-1": 416, "symmetry": "Au", "relative_intensity": 3, "raman_active": false, "kinetic_energy": "O 78%", "motion": "bends MoO₄ groups"}, {"frequency_cm-1": 419, "symmetry": "Ag", "relative_intensity": null, "raman_active": true, "kinetic_energy": "O 62%, Cr 26%", "motion": "stretches Cr–O"}, {"frequency_cm-1": 431, "symmetry": "Ag", "relative_intensity": null, "raman_active": true, "kinetic_energy": "O 67%, Cr 21%", "motion": "bends MoO₄ groups"}, {"frequency_cm-1": 449, "symmetry": "Ag", "relative_intensity": null, "raman_active": true, "kinetic_energy": "O 52%, Cr 34%", "motion": "stretches Cr–O"}, {"frequency_cm-1": 454, "symmetry": "Au", "relative_intensity": 13, "raman_active": false, "kinetic_energy": "O 55%, Cr 32%", "motion": "stretches Cr–O"}, {"frequency_cm-1": 496, "symmetry": "Ag", "relative_intensity": null, "raman_active": true, "kinetic_energy": "O 97%", "motion": "bends MoO₄ groups"}, {"frequency_cm-1": 531, "symmetry": "Au", "relative_intensity": 25, "raman_active": false, "kinetic_energy": "O 85%", "motion": "bends MoO₄ groups"}, {"frequency_cm-1": 650, "symmetry": "Au", "relative_intensity": 100, "raman_active": false, "kinetic_energy": "O 81%, Mo 18%", "motion": "stretches Mo–O antisymmetrically"}, {"frequency_cm-1": 714, "symmetry": "Ag", "relative_intensity": null, "raman_active": true, "kinetic_energy": "O 86%", "motion": "stretches Mo–O antisymmetrically"}, {"frequency_cm-1": 770, "symmetry": "Au", "relative_intensity": 48, "raman_active": false, "kinetic_energy": "O 85%", "motion": "stretches Mo–O antisymmetrically"}, {"frequency_cm-1": 781, "symmetry": "Ag", "relative_intensity": null, "raman_active": true, "kinetic_energy": "O 83%, Mo 17%", "motion": "stretches Mo–O antisymmetrically"}, {"frequency_cm-1": 794, "symmetry": "Ag", "relative_intensity": null, "raman_active": true, "kinetic_energy": "O 85%", "motion": "stretches Mo–O antisymmetrically"}, {"frequency_cm-1": 802, "symmetry": "Au", "relative_intensity": 18, "raman_active": false, "kinetic_energy": "O 84%, Mo 15%", "motion": "stretches Mo–O antisymmetrically"}, {"frequency_cm-1": 835, "symmetry": "Ag", "relative_intensity": null, "raman_active": true, "kinetic_energy": "O 84%, Mo 16%", "motion": "stretches Mo–O antisymmetrically"}, {"frequency_cm-1": 864, "symmetry": "Au", "relative_intensity": 40, "raman_active": false, "kinetic_energy": "O 81%, Mo 18%", "motion": "stretches Mo–O antisymmetrically"}, {"frequency_cm-1": 889, "symmetry": "Au", "relative_intensity": 31, "raman_active": false, "kinetic_energy": "O 88%", "motion": "stretches Mo–O antisymmetrically"}, {"frequency_cm-1": 892, "symmetry": "Ag", "relative_intensity": null, "raman_active": true, "kinetic_energy": "O 85%", "motion": "stretches Mo–O antisymmetrically"}, {"frequency_cm-1": 932, "symmetry": "Ag", "relative_intensity": null, "raman_active": true, "kinetic_energy": "O 82%, Mo 17%", "motion": "stretches Mo–O antisymmetrically"}, {"frequency_cm-1": 937, "symmetry": "Au", "relative_intensity": 6, "raman_active": false, "kinetic_energy": "O 91%", "motion": "stretches Mo–O"}, {"frequency_cm-1": 948, "symmetry": "Ag", "relative_intensity": null, "raman_active": true, "kinetic_energy": "O 98%", "motion": "stretches Mo–O symmetrically"}, {"frequency_cm-1": 949, "symmetry": "Au", "relative_intensity": 18, "raman_active": false, "kinetic_energy": "O 89%", "motion": "stretches Mo–O"}, {"frequency_cm-1": 973, "symmetry": "Au", "relative_intensity": 10, "raman_active": false, "kinetic_energy": "O 92%", "motion": "stretches Mo–O"}, {"frequency_cm-1": 993, "symmetry": "Ag", "relative_intensity": null, "raman_active": true, "kinetic_energy": "O 91%", "motion": "stretches Mo–O"}]}, "structure": {"cell": {"a": 6.704, "b": 7.147, "c": 7.251, "alpha": 91.08, "beta": 110.11, "gamma": 105.51}, "sites": [["Li", "2i", 0.2268, 0.0495, 0.2443], ["Cr", "2i", 0.4088, 0.6006, 0.8231], ["Mo", "2i", 0.176, 0.5313, 0.2815], ["Mo", "2i", 0.3315, 0.0747, 0.7834], ["O", "2i", 0.0936, 0.9821, 0.8327], ["O", "2i", 0.1167, 0.5529, 0.8502], ["O", "2i", 0.2402, 0.5346, 0.5389], ["O", "2i", 0.2493, 0.0755, 0.5329], ["O", "2i", 0.282, 0.7714, 0.2427], ["O", "2i", 0.3087, 0.3657, 0.2194], ["O", "2i", 0.4234, 0.3393, 0.8887], ["O", "2i", 0.4802, 0.8863, 0.8405]], "relaxed_in": "r²SCAN+U (U = 1 eV on Cr and 2.7 eV on Mo)", "starting_structure": "a calculated one from the Materials Project"}, "ground_state": {"method": "r²SCAN+U", "program": "dft", "energy_above_hull_meV_per_atom": 0, "magnetic_order": "antiferromagnetic"}, "notes_on_the_results": {"notes": ["The Born charges, as means over directions and each element's atoms, are 1.40 for Li, 4.04 for Cr, 4.66 for Mo and −1.84 for O. A line's dipole needn't follow from the mean Born charges, since their principal values run from 3.80 to 6.02 for Mo and from −4.44 to −0.57 for O."]}, "run_times": {"this_property": ["r²SCAN+U finite-difference Γ-point phonons with their ground state (48 atoms, 32 k-points, spin-polarised): 64 min on 16 vCPUs (Intel Xeon).", "r²SCAN+U single point with Berry-phase polarisation, 73 runs (48 atoms, 48 k-points, spin-polarised): 31 s to 3.9 min each on 16 vCPUs, summing to 99 min.", "HSE06 single point (48 atoms, 12 k-points, spin-polarised): 1.7 min on 16 vCPUs (AMD EPYC).", "HSE06 DFPT permittivity and Born charges with their ground state (48 atoms, 12 k-points, further k-points of its own for the field's response, spin-polarised): 16 min on 32 vCPUs (AMD EPYC).", "Together these used 53 vCPU-hours."]}}